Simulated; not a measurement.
{"formula": "Pb4V2O4(Se2O5)(SeO3)4", "space_group": "Fdd2", "property": "the gap and the moments in a hybrid functional", "method": {"name": "a hybrid functional, starting from the crystal as relaxed in r²SCAN", "program": "dft", "settings": {"hybrid": "r2SCANh"}, "run_in": "r²SCANh", "as_run": ["The DFT code calculated the crystal as relaxed in r²SCAN, with no atom moved, in r²SCANh, which has 10% exact exchange at every range, with the rest of exchange and correlation from r²SCAN."], "in_general": "Bands and any moments are made self-consistent in the hybrid from the ground state's magnetic order, with atoms held and without spin–orbit coupling. The less a crystal screens, the more exact exchange it needs. In our tests against 125 nonmagnetic solids' measured gaps, HSE06 was mostly nearer where PBE0 gave under 5 eV, which averaged 0.5 too wide. PBE0 was nearer above. Beyond 6.5 eV both fell short. The DFT code gives the levels and the moments, and our own scripts find the band edges among them.", "caveats": ["Spin–orbit coupling, which is left out, may narrow this gap. In our tests on 186 insulators with lead, pooled over methods from PBE and r²SCAN to hybrids and G₀W₀, it took 0.3 eV off the gap in the median, and up to 1.4."]}, "notes": ["The DFT code calculated the crystal as relaxed in r²SCAN, with no atom moved, in r²SCANh, which has 10% exact exchange at every range, with the rest of exchange and correlation from r²SCAN."], "values": {"band_gap_by_r²SCANh_in_eV": 3.31}, "structure": {"cell": {"a": 12.318, "b": 25.007, "c": 13.1}, "sites": [["Pb", "16b", 0.1047, 0.2106, 0], ["Pb", "16b", 0.1172, 0.1306, 0.7175], ["V", "16b", 0.11, 0.1324, 0.2564], ["Se", "16b", 0.0972, 0.0599, 0.9587], ["Se", "16b", 0.1075, 0.4495, 0.7252], ["Se", "16b", 0.1188, 0.0292, 0.5074], ["O", "8a", 0, 0, 0.4443], ["O", "16b", 0.0146, 0.4268, 0.5337], ["O", "16b", 0.0281, 0.404, 0.7908], ["O", "16b", 0.0458, 0.208, 0.5627], ["O", "16b", 0.046, 0.0582, 0.8387], ["O", "16b", 0.0598, 0.0564, 0.6112], ["O", "16b", 0.0636, 0.1671, 0.1602], ["O", "16b", 0.0692, 0.2251, 0.8038], ["O", "16b", 0.0723, 0.1563, 0.3949], ["O", "16b", 0.0737, 0.3296, 0.4644], ["O", "16b", 0.0858, 0.3698, 0.205]], "relaxed_in": "r²SCAN", "starting_structure": "a measured one from the Crystallography Open Database"}, "notes_on_the_results": {"notes": ["Band gap (r²SCANh): 3.31 eV, indirect, from Γ to a point near k = (0.6, 0, 0). The least direct gap is 3.33 eV, at Γ. Spin–orbit coupling, which is left out, may narrow this gap. In our tests on 186 insulators with lead, pooled over methods from PBE and r²SCAN to hybrids and G₀W₀, it took 0.3 eV off the gap in the median, and up to 1.4. r²SCAN's own gap is 2.55 eV, and its least direct gap is 2.56 eV. Here k is in the reciprocal axes of the conventional cell."]}, "run_times": {"this_calculation": ["r²SCANh single point with band energies (66 atoms, 9 k-points, bands at 2 k-points): 2.7 min on 32 vCPUs (Intel Xeon)."]}}